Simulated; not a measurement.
{"formula": "Cs2PdBrCl3", "space_group": "Amm2", "property": "electric field gradients and quadrupole couplings", "method": {"name": "r²SCAN+rVV10", "program": "dft", "known_error": "In our tests on 74 crystals, 83 quadrupole couplings of various elements lay typically 10% from the measured ones, and within 25% four times in five, though small ones can be far off."}, "notes": ["The gradients are for atoms at rest. Vzz is the tensor's principal value of largest size. A coupling is the size of eQVzz/h, for the isotope's tabulated quadrupole moment Q (Stone, IAEA, INDC(NDS)-0833, 2021). A site's number counts its element's sites in the structure's order.", "The remaining notes are on the crystal's structure and ground state.", "In our tests on compounds of Rh, Ir, Pd, Pt or Au with oxygen or a halogen, the gap in r²SCAN+rVV10 was typically 30 to 50% narrower than HSE06's, which may itself be too wide."], "values": {"sites": {"Cs": {"Vzz_1e21_V_per_m2": 4.7, "asymmetry": 0.76, "isotope": "133Cs", "quadrupole_coupling_size_MHz": 0.39, "highest_NQR_line_MHz": 0.078}, "Pd": {"Vzz_1e21_V_per_m2": null}, "Br": {"Vzz_1e21_V_per_m2": 39.4, "asymmetry": 0.16, "isotope": "79Br", "quadrupole_coupling_size_MHz": 294, "highest_NQR_line_MHz": 148}, "Cl1": {"Vzz_1e21_V_per_m2": 17.4, "asymmetry": 0.19, "Vzz_axis": "along c (towards a neighbouring Pd)", "isotope": "35Cl", "quadrupole_coupling_size_MHz": 34.3, "highest_NQR_line_MHz": 17.2}, "Cl2": {"Vzz_1e21_V_per_m2": 17.9, "asymmetry": 0.19, "Vzz_axis": "along b (towards a neighbouring Pd)", "isotope": "35Cl", "quadrupole_coupling_size_MHz": 35.4, "highest_NQR_line_MHz": 17.8}}}, "structure": {"cell": {"a": 4.653, "b": 10.814, "c": 10.285}, "sites": [["Cs", "4d", 0, 0.2401, 0], ["Pd", "2b", 0.5, 0, 0.2523], ["Br", "2b", 0.5, 0, 0.4901], ["Cl", "2b", 0.5, 0, 0.0252], ["Cl", "4e", 0.5, 0.2145, 0.2516]], "relaxed_in": "r²SCAN+rVV10", "starting_structure": "a calculated one from the Open Quantum Materials Database"}, "ground_state": {"method": "r²SCAN+rVV10", "program": "dft", "energy_above_hull_meV_per_atom": 12, "magnetic_order": "none"}, "notes_on_the_results": {"notes": ["In 10²¹ V/m², Vzz comes out as −18.2 (asymmetry 0.01) at Pd. That isn't given as a value, since it's what is left of large parts that cancel, on which our codes have disagreed.", "By Löwdin's projections, Cl1's p orbital along the axis of Vzz holds 1.64 electrons, and the two across it 1.88 each on average; Cl2's p orbital along the axis of Vzz holds 1.63 electrons, and the two across it 1.88 each on average. These counts move charge from anions to cations, so they compare only between sites with like neighbours, and to about 0.03 electron. In our tests such counts followed large changes of a gradient, but not always those of about 10%."]}, "run_times": {"this_property": ["r²SCAN+rVV10 single point with electric field gradients (7 atoms, 144 k-points): 28 s on 4 vCPUs (Intel Xeon).", "r²SCAN+rVV10 single point (7 atoms, 144 k-points): 40 s on 4 vCPUs (Intel Xeon).", "Together these used 4.5 vCPU-minutes."]}}